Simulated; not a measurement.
{"formula": "CuGaS2", "space_group": "I-42d", "property": "second-order optical susceptibility", "method": {"name": "r²SCAN perturbation theory to third order, for the electrons at low frequency with the ions held", "program": "The DFT code, with our own scripts for the figures over directions", "known_error": "In our tests on CdTe, ZnGeP₂, GaAs and ZnO, whose gaps in r²SCAN are under 1.5 eV, the largest entries were 1.2, 1.2, 1.35 and 3.2 times those measured with infrared light (ZnO's by Zu et al., arXiv:2304.14532), and a smaller entry was far rougher."}, "notes": ["The response has local fields but no excitons, and keeps r²SCAN's own gap, which is about 1.3 eV on its k-mesh, though a mesh can miss the band edges.", "d is half of χ⁽²⁾, in Voigt's notation with x, y and z along a, b and c. Symmetry, and Kleinman's at low frequency, gives the entries that aren't listed, and all change sign in the inverted crystal.", "A powder's d is Kurtz and Perry's root mean square over orientations, which ignores phase matching. The largest d is a size, without its sign.", "Where copper's 3d shell is filled, it lies too high in r²SCAN, which tends to make the gap far too narrow, so the electrons' response may be several times too large.", "A direction in square brackets is a lattice vector's.", "The remaining notes are on the crystal's structure and ground state.", "r²SCAN puts Cu's and Ag's filled d levels too high, so such a compound's gap is typically 0.6 to 1.1 eV too narrow, and can close."], "structure": {"cell": {"a": 5.319, "c": 10.513}, "sites": [["Cu", "4a", 0, 0, 0], ["Ga", "4b", 0, 0, 0.5], ["S", "8d", 0.2501, 0.25, 0.125]], "relaxed_in": "r²SCAN", "starting_structure": "a measured one from the Crystallography Open Database"}, "values": {"powder_d_pm_per_V": 12.2, "largest_d_with_pump_and_harmonic_polarised_alike_pm_per_V": 16.6, "light_polarised_for_that_d": "along [221]", "d_pm_per_V": {"d14": 14.4}, "refractive_indices_for_light_polarised": {"across c": 2.728, "along c": 2.719}, "miller_ratio_pm_per_V": 0.046}, "measured": ["Measured: refractive index 2.6983 (at 600 nm, in the basal plane).", "Measured: refractive index 2.4991 (at 2000 nm, along c).", "Measured: refractive index 2.4429 (at 10000 nm, in the basal plane).", "Measured: refractive index 2.4311 (at 10000 nm, along c).", "Measured: refractive index 2.5051 (at 2000 nm, in the basal plane).", "Measured: refractive index 2.4201 (single crystal, at 10600 nm, along c)."], "ground_state": {"method": "r²SCAN", "program": "dft", "energy_above_hull_meV_per_atom": 0, "magnetic_order": "none"}, "notes_on_the_results": {"notes": ["Miller's ratio is the powder's d over the cube of the mean linear susceptibility. The run bounds its own numerical error at 0.18 pm/V in an entry of d."]}, "run_times": {"this_property": ["r²SCAN DFPT Raman tensors and χ⁽²⁾ with their ground state (8 atoms, 5×5×5 k-mesh, 640-point k-mesh for the field's response in a reduced basis): 36 min on 16 vCPUs (AMD EPYC)."]}}